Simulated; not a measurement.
{"formula": "C16H18N4Na2O12V2", "space_group": "P-1", "property": "effective masses", "method": {"name": "r²SCAN+rVV10 without spin–orbit coupling or phonons, as the bare bands' conductivity masses, averaged over each edge's carriers at 300 K", "program": "The DFT code and BoltzTraP2 26.3.1", "known_error": "In our tests against HSE06 with spin–orbit coupling, r²SCAN's mean masses were 8% off for the electrons of 12 semiconductors and 13% off for the holes of nine, which were mostly too light."}, "notes": ["A carrier's mass is the harmonic mean over directions.", "The distance to the next band is the least at one k-point, among the states within 0.1 eV of the edge.", "Values are capped at 50 mₑ. A heavier mass is only rough, and the interpolation's noise can make it far too light.", "Coordinates of k are in the reciprocal axes of the conventional cell.", "The remaining notes are on the crystal's structure and ground state.", "The gap in r²SCAN+rVV10 is typically 20 to 30% too narrow, by our tests."], "values": {"electron_mass_mₑ": 0.95, "electron_masses_by_direction_mₑ": {"at 18° from [110]": 0.34, "at 21° from [1−10]": 5.2, "normal to the ab plane": "over 50"}, "electron_density_of_states_mass_mₑ": 2.9, "effective_density_of_conduction_states_at_300_K_per_cm3": 1.2e+20, "conduction_bottom_at": "zone-boundary point k = (0, 0.5, 0.5)", "distance_to_the_next_conduction_band_eV": 0.41, "hole_mass_mₑ": 1.4, "hole_masses_by_direction_mₑ": {"at 14° from b": 0.5, "at 24° from a": 9.3, "normal to the ab plane": "over 50"}, "hole_density_of_states_mass_mₑ": 5.8, "effective_density_of_valence_states_at_300_K_per_cm3": 3.5e+20, "valence_top_at": "zone-boundary point k = (0, 0.5, 0.5)", "distance_to_the_next_valence_band_eV": 0.1}, "structure": {"cell": {"a": 7.81, "b": 8.335, "c": 8.951, "alpha": 84.66, "beta": 69.42, "gamma": 79.64}, "sites": [["Na", "2i", 0.0517, 0.4075, 0.1563], ["V", "2i", 0.263, 0.7706, 0.2258], ["C", "2i", 0.0491, 0.5702, 0.4657], ["C", "2i", 0.1808, 0.8962, 0.566], ["C", "2i", 0.2679, 0.035, 0.5044], ["C", "2i", 0.2833, 0.1412, 0.6109], ["C", "2i", 0.3365, 0.0703, 0.3377], ["C", "2i", 0.3631, 0.2793, 0.5545], ["C", "2i", 0.4192, 0.2104, 0.2818], ["C", "2i", 0.4312, 0.3127, 0.3898], ["O", "2i", 0.112, 0.5933, 0.312], ["O", "2i", 0.1064, 0.1666, 0.0348], ["O", "2i", 0.175, 0.818, 0.0807], ["O", "2i", 0.2098, 0.5428, 0.9213], ["O", "2i", 0.3199, 0.9763, 0.2354], ["O", "2i", 0.4627, 0.656, 0.1595], ["N", "2i", 0.0669, 0.6659, 0.5644], ["N", "2i", 0.1616, 0.7882, 0.4785], ["H", "2i", 0.0139, 0.1578, -0.0133], ["H", "2i", 0.1231, 0.878, 0.6953], ["H", "2i", 0.163, 0.0557, 0.0496], ["H", "2i", 0.2264, 0.6431, 0.9595], ["H", "2i", 0.2317, 0.113, 0.7382], ["H", "2i", 0.3307, 0.472, 0.8918], ["H", "2i", 0.3739, 0.3601, 0.6376], ["H", "2i", 0.4715, 0.2358, 0.154], ["H", "2i", 0.4936, 0.4214, 0.345]], "relaxed_in": "r²SCAN+rVV10", "starting_structure": "a measured one from the Crystallography Open Database"}, "ground_state": {"method": "r²SCAN+rVV10", "program": "dft", "energy_above_hull_meV_per_atom": 192, "magnetic_order": "none"}, "notes_on_the_results": {"notes": ["Electrons, whose edge lies at the zone-boundary point k = (0, 0.5, 0.5): 0.34 mₑ at 18° from [110], 5.20 at 21° from [1−10] and 75 normal to the ab plane, with a harmonic mean of 0.95. Their density-of-states mass, with all bands and valleys, is 2.89 mₑ. At the edge's own wavevector, the next band lies 0.59 eV higher. Among the states within 0.1 eV of the edge, that vertical distance falls to about 0.41 eV.", "Holes, whose edge lies at the zone-boundary point k = (0, 0.5, 0.5): 0.50 mₑ at 14° from b, 9.29 at 24° from a and 630 normal to the ab plane, with a harmonic mean of 1.42. Their density-of-states mass, with all bands and valleys, is 5.76 mₑ. At the edge's own wavevector, the next band lies 0.20 eV lower. Among the states within 0.1 eV of the edge, that vertical distance falls to about 0.10 eV."]}, "run_times": {"this_property": ["r²SCAN+rVV10 single point with band energies, 6 runs (54 atoms, 3×3×3 k-mesh): from 11 s (bands at 1 k-point) to 71 s (bands at 320 k-points) on 16 vCPUs (AMD EPYC), summing to 4.3 min.", "BoltzTraP2, band interpolation and Boltzmann transport (54 atoms, 4 bands, 576 irreducible k-points): 8 s on 4 vCPUs (AMD EPYC).", "Together these used 70 vCPU-minutes."]}}